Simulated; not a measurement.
{"formula": "PbClF", "space_group": "P4/nmm", "property": "band gap", "method": {"name": "HSE06, without phonons or spin–orbit coupling, but for the values that name the coupling", "program": "dft", "known_error": "In our tests on ten halides of Tl or Pb, HSE06 without spin–orbit coupling missed the measured gap by 0.3 eV on average, either way."}, "notes": ["HSE06's band edges were sought on its k-mesh, at points where the ground state's bands lie at or near their edges, and where its own levels pointed to a narrower gap. So a place that symmetry doesn't fix is usually taken from those bands, and is only rough.", "The change that spin–orbit coupling makes to the gap is from HSE06 made self-consistent with it.", "In our tests on five halides of Tl or Pb, HSE06's gap with the coupling was 0.4 to 1.0 eV narrower than the measured one.", "Coordinates of k are in the reciprocal axes of the conventional cell."], "values": {"band_gap_eV": 4.53, "gap_type": "indirect", "valence_top_at": "near k = (0.4, 0, 0.33)", "conduction_bottom_at": "Z", "least_direct_gap_eV": 4.57, "least_direct_gap_at": "Z", "band_gap_with_spin_orbit_eV": 4.19, "least_direct_gap_with_spin_orbit_eV": 4.24}, "measured": ["The measured band gap is 5.2 eV, at an unstated temperature, by reflection spectroscopy, on a single crystal, taken here to be of the form with space group P4/nmm (quoted by Yedukondalu et al., arXiv:2209.01157, 2022).", "The measured optical gap is about 4.59 eV, the onset of absorption in a 4 mm plate, at room temperature, by optical transmission, on a single crystal, taken here to be of the form with space group P4/nmm (Chen et al., Journal of Physics D: Applied Physics, 2004).", "A measured gap includes the effects of vibrations and of spin–orbit coupling, which usually narrow it, and an optical one is lower again by the exciton's binding. Where the gap is indirect, a value that isn't said to be direct or indirect may be the lowest direct gap.", "A measured optical gap includes the effect of vibrations, which usually narrow it, by as much as 1 eV in the widest gaps. The exciton's binding lowers it too, and only some calculations include that. It can lie above a calculated one where the gap is indirect or forbidden, or where it is read from a Tauc plot, which depends on the kind of transition that is assumed.", "Measured: band gap 5.2 eV (single crystal, reflection spectroscopy)."], "structure": {"origin_choice": 2, "cell": {"a": 4.108, "c": 7.262}, "sites": [["Pb", "2c", 0.25, 0.25, 0.2043], ["Cl", "2c", 0.25, 0.25, 0.6502], ["F", "2a", 0.75, 0.25, 0]], "relaxed_in": "r²SCAN", "starting_structure": "a measured one from the Crystallography Open Database"}, "ground_state": {"method": "r²SCAN", "program": "dft", "energy_above_hull_meV_per_atom": 0, "band_gap_eV": 3.9, "band_gap_with_spin_orbit_eV": 3.55, "magnetic_order": "none"}, "run_times": {"this_property": ["HSE06 single point with band energies, 2 runs (6 atoms): 9 s (32 k-points, bands at 2 k-points) and 10 s (75 k-points, bands at 5 k-points) on 16 vCPUs (AMD EPYC).", "HSE06+SOC single point with band energies (6 atoms, 32 k-points, bands at 2 k-points): 31 s on 16 vCPUs (AMD EPYC).", "Together these used 13 vCPU-minutes."]}}